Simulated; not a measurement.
{"material": "amorphous SiO₂/largely crystalline HfO₂ with an oxide layer of 75% Be and 25% Li", "family": "dipole layers between amorphous silica and largely crystalline hafnia", "design": {"dopant": "Li", "codopant": "Be", "share": 75}, "added_cations_1e14_per_cm2": {"Be": 5.44, "Li": 1.81}, "method": "Learned potentials made this structure. NEP89 quenched the two films, and PET-MAD relaxed them, and then, with every mass set to 25 u, melted the middle of the stack at 5000 K, held it at 3200 K for 4.5 ps, cooled it to 1400 K in 9 ps and then to 100 K, and relaxed it. r²SCAN at 500 eV (PAW, Γ point, dipole correction) then relaxed it for up to 12 steps, towards 0.12 eV/Å. Atoms tagged 0 stayed where the potentials put them, and those tagged 2 moved as one body. The undoped stacks' and crystalline oxides' values were calculated beforehand in the DFT code, with the same PAW files. A threshold shift is the vacuum step of a blank, which is the same stack with a layer of HfO₂, less this stack's.", "check_against_measurements": "This method missed its check: for six elements, differences between mean shifts were 0.32 V off, where 0.25 was allowed and predicting no change gives 0.44. That supports a large change's direction, and not its size. The other quantities are unchecked. No measured shift was compared for Be. No measured shift was compared for Li.", "limits": "There is no silicon channel, gate metal or fixed charge, and the layer was put at the interface by hand. The potentials have no explicit long-range electrostatics. PET-MAD's energies favour large dipoles more than r²SCAN's do, so it probably exaggerates differences between layers. The slab's free faces can set its gap. The melt's height is fixed by an assumed volume for each oxide, which the added thickness mostly repeats.", "note": "This is one small glass. Its step scatters from glass to glass by 0.6 to 1.2 V, depending on the layer, so only the mean of many is a prediction. A state's shares are as the DFT code divides it among the atoms, and another division would give other shares.", "zero_of_the_shifts": "The blank only adds HfO₂ to HfO₂, which should shift nothing, yet its vacuum step lies 0.26 ± 0.05 V from that of the stack with no layer, for an unknown cause. So the zero of these shifts is unsure by about that much, and those from the blank were mostly more negative than the measured ones. This layer's mean shift is negative from the blank and positive from the stack with no layer, so the calculation doesn't show which way it moves a threshold.", "threshold_shift_of_all_cells_V": {"mean": -0.21, "standard_error": 0.079, "cells": 128, "mean_from_the_stack_with_no_layer": 0.055}, "r2SCAN": {"vacuum_step_hafnia_less_silica_eV": -2.119, "slab_gap_eV": 2.074, "highest_filled_state_shares": {"O": 0.94, "Si": 0.03, "Hf": 0.0, "Be": 0.0, "Li": 0.03}, "lowest_empty_state_shares": {"O": 0.38, "Si": 0.0, "Hf": 0.62, "Be": 0.0, "Li": 0.0}, "threshold_shift_V": 1.121, "largest_force_left_eV_per_angstrom": 0.108, "dopants": {"Be": {"effective_coordination_number": 3.15, "oxygen_bond_angstrom": 1.555, "share_of_its_oxygens_on_Si": 0.6, "share_of_its_oxygens_on_Hf": 0.53}, "Li": {"effective_coordination_number": 2.3, "oxygen_bond_angstrom": 1.934, "share_of_its_oxygens_on_Si": 0.8, "share_of_its_oxygens_on_Hf": 0.6}}, "Si_O_Si_bridges": 41, "oxygens_on_one_Si": 14, "O_O_bonds": 0}, "structure_from_the_learned_potentials": {"cell_angstrom": [10.5, 10.5, 28.0], "elements": "O O Si Si Si Si O Si O O O Si O O O O O O O O Si Si Si Si O O O O O O O Si O O O O O O Si O Si O O O Si Si Si Si O O Si Si Si O O O Si O O O O O O Si Si Si O O O O O O Hf O O O Hf O Hf O O Hf Hf O Hf O O O O Hf O Hf Hf O O O O O O O O O O O O O O O O Hf O O Hf Hf O Hf O O O O Hf Hf Hf O Hf Hf Hf Hf O O O O O O Hf O O O O Hf Hf O O Hf Be Be O Li O Be O O Li Be O O Be Be O", "tags": "010000111110011101010010010000100010011011011011111011111011000100110000112111222221222122211122112221212111111212222112121212211211222112112121111111111111111", "positions_angstrom": [[1.488, 1.186, 7.204], [3.684, 1.225, 10.501], [5.208, 3.607, 6.548], [2.001, 6.512, 8.769], [0.108, 1.765, 7.898], [2.524, 10.424, 6.978], [9.435, 2.31, 11.623], [6.957, 1.443, 13.571], [5.863, 5.082, 12.65], [3.85, 3.296, 12.133], [8.214, 1.003, 16.561], [10.142, 4.735, 8.198], [2.964, 9.984, 8.497], [1.049, 7.822, 12.884], [4.741, 9.417, 10.299], [9.736, 10.198, 14.47], [0.076, 7.246, 5.404], [9.0, 8.454, 12.609], [6.92, 10.474, 6.416], [5.18, 9.93, 12.93], [5.449, 0.636, 6.75], [6.545, 5.991, 6.69], [5.93, 6.139, 11.446], [3.738, 6.014, 6.413], [5.057, 3.62, 8.164], [6.809, 3.892, 10.137], [7.717, 6.801, 5.934], [5.443, 2.107, 6.071], [2.614, 6.814, 5.58], [1.752, 9.341, 6.046], [2.063, 7.16, 10.251], [5.653, 4.68, 9.228], [9.348, 0.839, 7.389], [1.266, 7.563, 7.773], [7.807, 0.322, 12.774], [9.539, 5.99, 7.378], [3.376, 6.123, 7.998], [3.23, 8.387, 12.296], [8.125, 4.717, 10.683], [9.103, 8.836, 6.519], [4.72, 8.912, 11.825], [0.219, 1.514, 9.502], [10.342, 3.314, 7.418], [10.456, 2.989, 14.049], [5.211, 3.629, 12.951], [9.23, 7.217, 6.334], [3.13, 1.859, 11.916], [9.192, 10.0, 12.931], [4.866, 5.579, 10.322], [9.247, 4.545, 9.556], [0.189, 1.442, 11.099], [4.172, 0.146, 9.375], [2.196, 7.152, 11.857], [6.185, 2.389, 12.519], [9.892, 7.545, 14.998], [9.192, 5.022, 15.59], [10.414, 6.084, 15.39], [7.96, 9.428, 8.613], [10.438, 0.063, 11.953], [8.673, 4.502, 12.247], [6.523, 4.466, 6.122], [3.907, 4.44, 5.985], [3.986, 0.092, 6.23], [9.227, 3.153, 12.968], [1.427, 7.761, 6.156], [8.323, 10.082, 7.187], [5.056, 3.646, 14.54], [2.638, 5.757, 12.451], [5.176, 6.732, 6.223], [1.083, 5.178, 8.809], [6.45, 5.825, 8.34], [5.37, 0.556, 8.37], [7.504, 1.368, 18.498], [4.0, 3.139, 16.867], [7.546, 4.291, 20.773], [9.301, 0.384, 18.97], [3.843, 7.398, 16.264], [2.656, 8.087, 17.695], [7.546, 8.072, 22.152], [0.551, 6.825, 20.571], [4.046, 4.297, 20.783], [5.796, 5.408, 21.057], [4.044, 8.075, 22.158], [9.361, 6.248, 18.698], [5.796, 0.164, 21.065], [0.546, 4.296, 20.783], [9.296, 1.526, 22.545], [8.154, 2.524, 14.075], [2.295, 1.531, 22.552], [4.046, 2.827, 22.176], [5.796, 1.528, 22.543], [0.769, 7.046, 18.48], [7.564, 7.008, 18.413], [9.071, 2.811, 18.199], [2.296, 9.223, 22.589], [2.296, 3.976, 22.596], [5.691, 7.636, 11.88], [2.226, 0.314, 18.875], [9.292, 3.971, 22.594], [0.549, 9.55, 20.773], [4.038, 1.578, 20.59], [6.028, 5.63, 18.949], [2.294, 6.781, 22.536], [6.078, 1.014, 14.83], [7.544, 1.573, 20.587], [2.054, 5.533, 18.901], [6.884, 6.165, 16.674], [5.898, 2.778, 18.511], [4.04, 5.557, 16.904], [5.695, 4.442, 17.396], [0.393, 0.688, 16.788], [4.034, 6.826, 20.572], [9.288, 9.742, 16.455], [0.548, 8.073, 22.157], [5.798, 9.219, 22.584], [2.296, 0.169, 21.07], [7.546, 9.546, 20.766], [3.692, 0.532, 16.692], [0.888, 6.008, 16.699], [4.044, 9.55, 20.773], [4.414, 10.432, 14.711], [0.546, 2.826, 22.177], [4.1, 1.611, 18.406], [9.297, 6.776, 22.525], [0.41, 1.854, 18.501], [9.296, 5.407, 21.057], [2.296, 5.413, 21.061], [1.996, 9.913, 17.063], [7.305, 3.73, 16.351], [5.799, 3.973, 22.595], [7.922, 8.695, 17.477], [5.754, 0.337, 18.9], [5.794, 6.779, 22.523], [0.548, 1.578, 20.59], [7.546, 2.824, 22.173], [5.031, 8.757, 15.604], [0.239, 8.736, 17.474], [9.295, 9.216, 22.582], [2.273, 2.811, 18.657], [9.138, 2.838, 16.112], [9.297, 0.163, 21.066], [2.779, 6.972, 14.697], [7.544, 6.82, 20.569], [2.248, 4.314, 17.302], [10.081, 7.792, 13.434], [1.073, 3.937, 14.435], [0.556, 3.28, 16.785], [7.742, 8.35, 9.968], [2.5, 4.111, 14.976], [3.842, 3.439, 15.321], [1.543, 2.116, 11.651], [7.473, 6.224, 10.848], [1.31, 0.38, 13.84], [2.205, 8.265, 13.993], [2.331, 9.489, 14.98], [0.716, 5.427, 14.149], [2.351, 5.632, 13.963], [7.75, 5.163, 15.983], [3.144, 1.054, 13.341]]}, "structure_after_r2SCAN": {"cell_angstrom": [10.5, 10.5, 28.0], "elements": "O O Si Si Si Si O Si O O O Si O O O O O O O O Si Si Si Si O O O O O O O Si O O O O O O Si O Si O O O Si Si Si Si O O Si Si Si O O O Si O O O O O O Si Si Si O O O O O O Hf O O O Hf O Hf O O Hf Hf O Hf O O O O Hf O Hf Hf O O O O O O O O O O O O O O O O Hf O O Hf Hf O Hf O O O O Hf Hf Hf O Hf Hf Hf Hf O O O O O O Hf O O O O Hf Hf O O Hf Be Be O Li O Be O O Li Be O O Be Be O", "tags": "010000111110011101010010010000100010011011011011111011111011000100110000112111222221222122211122112221212111111212222112121212211211222112112121111111111111111", "positions_angstrom": [[1.488, 1.186, 7.204], [3.646, 1.224, 10.483], [5.208, 3.607, 6.548], [2.001, 6.512, 8.769], [0.108, 1.765, 7.898], [2.524, 10.424, 6.978], [9.376, 2.374, 11.489], [6.879, 1.469, 13.405], [5.888, 5.107, 12.603], [3.819, 3.397, 11.974], [8.066, 1.163, 16.372], [10.142, 4.735, 8.198], [2.964, 9.984, 8.497], [0.979, 7.867, 12.716], [4.719, 9.389, 10.261], [9.554, 10.208, 14.364], [0.076, 7.246, 5.404], [8.961, 8.552, 12.31], [6.92, 10.474, 6.416], [5.133, 10.041, 12.816], [5.449, 0.636, 6.75], [6.545, 5.991, 6.69], [5.915, 6.191, 11.414], [3.738, 6.014, 6.413], [5.057, 3.62, 8.164], [6.812, 3.924, 10.139], [7.717, 6.801, 5.934], [5.443, 2.107, 6.071], [2.614, 6.814, 5.58], [1.752, 9.341, 6.046], [2.078, 7.243, 10.192], [5.653, 4.68, 9.228], [9.348, 0.839, 7.389], [1.266, 7.563, 7.773], [7.742, 0.379, 12.581], [9.539, 5.99, 7.378], [3.376, 6.123, 7.998], [3.179, 8.463, 12.276], [8.105, 4.798, 10.64], [9.103, 8.836, 6.519], [4.689, 8.941, 11.792], [0.248, 1.492, 9.481], [10.342, 3.314, 7.418], [10.38, 2.997, 13.928], [5.169, 3.674, 12.822], [9.23, 7.217, 6.334], [3.091, 1.958, 11.832], [9.118, 10.066, 12.794], [4.861, 5.605, 10.302], [9.243, 4.586, 9.548], [0.176, 1.525, 11.06], [4.172, 0.146, 9.375], [2.185, 7.21, 11.78], [6.088, 2.405, 12.368], [9.741, 7.546, 14.688], [9.071, 5.072, 15.335], [10.294, 6.126, 15.119], [7.96, 9.428, 8.613], [10.453, 0.182, 11.974], [8.673, 4.587, 12.19], [6.523, 4.466, 6.122], [3.907, 4.44, 5.985], [3.986, 0.092, 6.23], [9.164, 3.196, 12.841], [1.427, 7.761, 6.156], [8.323, 10.082, 7.187], [4.974, 3.657, 14.407], [2.649, 5.814, 12.348], [5.176, 6.732, 6.223], [1.083, 5.178, 8.809], [6.45, 5.825, 8.34], [5.37, 0.556, 8.37], [7.358, 1.566, 18.268], [3.866, 3.248, 16.673], [7.411, 4.464, 20.525], [9.166, 0.522, 18.71], [3.71, 7.518, 16.109], [2.504, 8.226, 17.51], [7.411, 8.245, 21.904], [0.416, 6.998, 20.322], [3.911, 4.47, 20.534], [5.662, 5.58, 20.808], [3.909, 8.248, 21.909], [9.222, 6.351, 18.469], [5.661, 0.336, 20.816], [0.411, 4.469, 20.534], [9.161, 1.699, 22.296], [8.066, 2.564, 13.903], [2.16, 1.704, 22.304], [3.911, 3.0, 21.928], [5.661, 1.701, 22.294], [0.622, 7.171, 18.224], [7.429, 7.103, 18.156], [8.962, 2.967, 17.992], [2.161, 9.396, 22.34], [2.161, 4.148, 22.347], [5.612, 7.64, 11.954], [2.087, 0.483, 18.646], [9.157, 4.144, 22.346], [0.414, 9.723, 20.524], [3.903, 1.751, 20.341], [5.89, 5.765, 18.694], [2.16, 6.954, 22.287], [6.042, 1.06, 14.698], [7.41, 1.746, 20.339], [1.93, 5.698, 18.664], [6.786, 6.261, 16.41], [5.762, 2.945, 18.302], [3.914, 5.669, 16.68], [5.578, 4.56, 17.132], [0.28, 0.845, 16.566], [3.899, 6.999, 20.323], [9.116, 9.922, 16.349], [0.413, 8.246, 21.909], [5.663, 9.392, 22.336], [2.161, 0.342, 20.822], [7.411, 9.719, 20.518], [3.571, 0.65, 16.496], [0.735, 6.116, 16.46], [3.909, 9.723, 20.524], [4.356, 10.536, 14.589], [0.411, 2.999, 21.928], [3.964, 1.755, 18.183], [9.162, 6.949, 22.276], [0.31, 2.016, 18.265], [9.161, 5.58, 20.808], [2.161, 5.586, 20.813], [1.85, 10.043, 16.848], [7.188, 3.818, 16.13], [5.664, 4.146, 22.346], [7.758, 8.822, 17.292], [5.624, 0.499, 18.662], [5.659, 6.952, 22.274], [0.413, 1.751, 20.341], [7.411, 2.997, 21.924], [4.93, 8.83, 15.438], [0.106, 8.872, 17.248], [9.16, 9.389, 22.334], [2.154, 2.984, 18.47], [9.035, 2.96, 15.906], [9.162, 0.336, 20.817], [2.633, 7.044, 14.576], [7.409, 6.993, 20.32], [2.13, 4.454, 17.094], [9.986, 7.828, 13.171], [1.003, 3.967, 14.231], [0.453, 3.423, 16.589], [7.971, 8.453, 10.067], [2.417, 4.191, 14.772], [3.722, 3.484, 15.132], [1.506, 2.254, 11.593], [7.452, 6.301, 10.814], [1.227, 0.464, 13.702], [2.122, 8.349, 13.837], [2.225, 9.575, 14.815], [0.63, 5.438, 13.921], [2.276, 5.68, 13.833], [7.627, 5.239, 15.715], [3.094, 1.195, 13.279]]}, "run_times": ["melt and quench of 2 cells with the learned potential PET-MAD, 64 runs (159 atoms): 2,230 to 5,603 s each on 4 vCPUs (AMD EPYC, Intel Xeon).", "r²SCAN relaxation, 128 runs (159 atoms): 107 to 1,411 s each on 16 vCPUs (AMD EPYC, Intel Xeon).", "HSE06 single point, 4 runs (159 atoms): 487 to 757 s each on 16 vCPUs (AMD EPYC, Intel Xeon)."]}